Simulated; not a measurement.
{"formula": "Bi5Ga3Cl12", "space_group": "R-3c", "property": "band gap under pressure", "method": {"name": "r²SCAN+rVV10, from cells of slightly less and more volume with the shape and atoms relaxed, at 0 K", "program": "dft", "known_error": "In our tests of r²SCAN on nine mostly stiff crystals without moments, the gap's dE/d ln V was on average 1.0 eV from the measured one and its dE/dP 7 meV per GPa, though a soft crystal's error per GPa can be many times that."}, "notes": ["The slopes leave out spin–orbit coupling, which can change them.", "The remaining notes are on the crystal's structure and ground state.", "A measured crystal that otherwise matches it is reported with a distortion to a lower symmetry, which the calculated one lacks.", "Without spin–orbit coupling, the gap in r²SCAN+rVV10 of a compound of Pb, Bi or Po can be far wider than the real one, as it is in PbTe and Bi₂Te₃.", "With spin–orbit coupling a gap in r²SCAN+rVV10 is usually too narrow, so it needn't be nearer the real one than the gap without."], "caution": "Some of these results are doubtful; see the notes after them.", "values": {"gap_slope_with_pressure_meV_per_GPa": -19.3, "gap_slope_with_log_volume_eV": 0.39, "least_direct_gap_slope_with_log_volume_eV": -0.05, "hydrostatic_bulk_modulus_GPa": 19.9}, "structure": {"cell": {"a": 11.753, "c": 29.937}, "sites": [["Bi", "12c", 0, 0, 0.1714], ["Bi", "18e", 0.1606, 0, 0.25], ["Ga", "18e", 0.5256, 0, 0.25], ["Cl", "36f", 0.0046, 0.4226, 0.1902], ["Cl", "36f", 0.0559, 0.2169, 0.4095]], "relaxed_in": "r²SCAN+rVV10", "starting_structure": "a measured one from the Crystallography Open Database"}, "ground_state": {"method": "r²SCAN+rVV10", "program": "dft", "energy_above_hull_meV_per_atom": 0, "band_gap_eV": 2.02, "band_gap_with_spin_orbit_eV": 1.65, "magnetic_order": "none"}, "notes_on_the_results": {"notes": ["With 2% less and more volume (steps of 0.02 in ln V), and the shape and atoms relaxed, the pressure changes by +0.42 and −0.37 GPa, which is a bulk modulus of 19.9 GPa. Each 1% of volume changes a by 0.31% and c by 0.38%.", "The r²SCAN+rVV10 gap changes by −8 meV when squeezed and by +8 meV when stretched, so dE/d ln V is 0.39 eV and dE/dP is −19.3 meV per GPa.", "The least direct gap changes by +1 meV when squeezed and by −1 meV when stretched, so its dE/d ln V is −0.05 eV and its dE/dP is 2.7 meV per GPa.", "A slope of under 1 eV in the volume is within the method's error, so even its sign is unsure.", "The remaining notes are on the crystal's structure and ground state.", "The crystal's relaxation began in space group R3c with 40 atoms in the primitive cell, and ended within 0.03 Å of the higher symmetry of space group R-3c.", "The ground state's band edges weren't searched for again with spin–orbit coupling, so its gap with that may be too wide."]}, "run_times": {"this_property": ["r²SCAN+rVV10 relaxation in a fixed cell, 5 runs (40 atoms, 50 k-points): from 31 s (1 step) to 2.3 min (6 steps) on 16 vCPUs, summing to 6.2 min.", "r²SCAN+rVV10 single point with band energies, 3 runs (40 atoms, 2×2×2 k-mesh, bands at 9 k-points): 11 to 29 s each on 16 vCPUs, summing to 51 s.", "Together these used 1.9 vCPU-hours."]}}